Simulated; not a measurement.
{"formula": "HfCu2Ag", "space_group": "Fm-3m", "property": "relaxed structure and formation energy", "method": {"name": "r²SCAN", "program": "dft", "known_error": "On alloys and other crystals with few anions or none in our tests, it missed measured formation enthalpies by 0.05 eV per atom and volumes by 1.5% on average. Its competing phases and elements may have used any of our builds. Put on one zero, their energies agreed within 0.13 meV per atom in nine of ten, but about one magnetic run in fifty ended in another state."}, "notes": ["A learned potential took the relaxation's first steps, and DFT finished it. No distortion of lower symmetry was looked for, except any that an order of spins or orbitals brings, so the crystal may be unstable against one.", "The values with spin–orbit coupling rest on a further run, with no atom moved. All the others leave it out.", "The hull is built from a list of measured and predicted phases of these elements, in the same method. Most of those were relaxed by a learned potential and then loosely by DFT, which in a few left the potential's cell as it was.", "In our tests the cohesive energies of 22 transition metals missed by 0.4 eV per atom on average, and a compound carries its elements' errors in proportion.", "The states at the Fermi level are averaged over about 0.1 eV.", "The formation energy is relative to hcp Hf, fcc Cu and fcc Ag.", "Our list of phases has no other structure of this formula, so none was compared."], "structure": {"cell": {"a": 6.232}, "sites": [["Hf", "4a", 0, 0, 0], ["Cu", "8c", 0.25, 0.25, 0.25], ["Ag", "4b", 0.5, 0.5, 0.5]], "relaxed_in": "r²SCAN", "before_relaxation": {"source": "a calculated one from the Alexandria database", "space_group": "Fm-3m", "cell": {"a": 6.296}, "sites": [["Hf", "4a", 0, 0, 0], ["Cu", "8c", 0.25, 0.25, 0.25], ["Ag", "4b", 0.5, 0.5, 0.5]]}}, "values": {"formation_energy_eV_per_atom": -0.036, "energy_above_hull_meV_per_atom": 104, "cohesive_energy_eV_per_atom": 4.29, "band_gap_eV": 0.0, "states_at_fermi_level_per_eV_per_atom": 0.55, "unenhanced_sommerfeld_coefficient_mJ_per_K2_per_mol_of_atoms": 1.29, "density_g_per_cm3": 11.35, "volume_Å3_per_atom": 15.12, "magnetic_order": "none", "formation_energy_with_spin_orbit_eV_per_atom": -0.039, "band_gap_with_spin_orbit_eV": 0.0, "states_at_fermi_level_with_spin_orbit_per_eV_per_atom": 0.54, "dimensions_of_bonding": 3, "is_polar": false, "nearest_neighbours_Å": {"Cu–Ag": 2.7, "Hf–Cu": 2.7}, "neighbours": {"Hf": "8 Cu at 2.70 Å and 6 Ag at 3.12 Å", "Cu": "4 Ag at 2.70 Å, 4 Hf at 2.70 Å and 6 Cu at 3.12 Å", "Ag": "8 Cu at 2.70 Å and 6 Hf at 3.12 Å"}, "lowest_mixture_of_other_formulas": [{"formula": "Hf7Cu10", "space_group": "Cmce", "share_of_atoms": 0.472, "formation_energy_eV_per_atom": -0.19, "structure_is_from": "the Materials Project"}, {"formula": "HfCu4Ag", "space_group": "F-43m", "share_of_atoms": 0.333, "formation_energy_eV_per_atom": -0.15, "structure_is_by_analogy": true}, {"formula": "Ag", "share_of_atoms": 0.194}], "energy_above_that_mixture_meV_per_atom": 104}, "notes_on_the_results": {"notes": ["No lower state came from starting with parallel or opposed spins."]}, "run_times": {"relaxation_and_ground_state": ["The learned potential PET-MAD, first guess at the structure, which DFT may not use (4 atoms): 13 s on 4 vCPUs (AMD EPYC).", "r²SCAN single point, 7 runs: from 4 s (4 atoms, 8×8×8 k-mesh, light settings) to 11 s (8 atoms, 256 k-points, spin-polarised, light settings) on 4 vCPUs, summing to 48 s.", "r²SCAN relaxation, 2 runs (4 atoms, 4 steps): 6 s (9×9×9 k-mesh) and 12 s (15×15×15 k-mesh) on 4 vCPUs (AMD EPYC).", "r²SCAN single point with band energies (4 atoms, 9×9×9 k-mesh, bands at 132 k-points): 6 s on 4 vCPUs (AMD EPYC).", "r²SCAN single point with density of states (4 atoms, 13×13×13 k-mesh): 10 s on 4 vCPUs (Intel Xeon).", "r²SCAN+SOC single point with density of states (4 atoms, 13×13×13 k-mesh): 7 s on 16 vCPUs (AMD EPYC).", "Together these used 8.2 vCPU-minutes."]}}